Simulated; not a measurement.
{"formula": "ZrZnGe", "space_group": "P4/nmm", "property": "optical response and colour of a metal", "method": {"name": "r²SCAN", "program": "dft", "known_error": "In our tests on 21 metals, its reflectance near 633 nm missed the measured one by 4 percentage points in the median, but by 19 to 28 in copper, TiN and AuAl₂, and in an earlier test by 38 in VN."}, "notes": ["The spectrum is that of independent particles, without local fields or spin–orbit coupling. The free electrons' damping isn't calculated, but taken as 0.1 eV. The transitions between bands are smeared by 0.1 eV, and their lifetimes, which would smooth peaks and dips, are left out.", "A reflectance is a flat surface's at normal incidence, and the colour is that of its mirror reflection in daylight. They and ε are means over polarisations. The film is free-standing and has that mean ε, and the sunlight is AM1.5G. The sphere is far smaller than the wavelength, and a value for a range is a mean over photon energy. The dip is the lowest clear local minimum from 390 to 750 nm, and its place is only rough.", "The lowest plasmon is taken as the first energy at which ε₁ rises through zero with an ε₂ under 2, or under 5 if that zero is sharp. The strongest peak of energy loss can lie far higher. Over 8 eV ε₁ often grazes zero, so the plasmon can be many eV wide, and another zero could have counted. Its energy hasn't been tested against measurement."], "values": {"unscreened_plasma_energy_of_free_electrons_eV": 3.24, "least_unscreened_plasma_energy_over_polarisations_eV": 2.95, "polarisation_of_plasmon_and_onset": "along c", "lowest_plasmon_eV": 16.87, "interband_onset_eV": null, "reflectance_percent": {"450 nm": 54, "550 nm": 49, "633 nm": 47, "650 nm": 47}, "permittivity_at_633_nm": {"ε1": 9.4, "ε2": 18}, "dip_in_reflectance": {"wavelength_nm": 390, "reflectance_percent": 47}, "interband_ε2": {"0.5 eV": 47, "0.75 eV": 41, "1 eV": 31, "1.25 eV": 25, "1.5 eV": 22, "2 eV": 18, "3 eV": 16, "5 eV": 14}, "colour_CIELAB": {"L*": 76, "a*": -2, "b*": -4, "C*": 4}, "sunlight_absorbed_by_an_opaque_piece_percent": 47, "daylight_through_a_10_nm_film_percent": 21, "width_of_hyperbolic_range_eV": 0.0, "absorption_of_a_small_sphere_in_water_um2_per_um3": {"400 to 700 nm": 11, "700 to 1350 nm": 5.3}, "mean_interband_ε2_from_800_to_2500_nm": 32}, "structure": {"origin_choice": 2, "cell": {"a": 3.827, "c": 7.037}, "sites": [["Zr", "2c", 0.25, 0.25, 0.3497], ["Zn", "2a", 0.75, 0.25, 0], ["Ge", "2c", 0.25, 0.25, 0.7403]], "relaxed_in": "r²SCAN", "starting_structure": "a calculated one from the Alexandria database"}, "ground_state": {"method": "r²SCAN", "program": "dft", "energy_above_hull_meV_per_atom": 56, "magnetic_order": "none"}, "notes_on_the_results": {"notes": ["The free electrons' plasma energy is 3.24 eV (3.0 across c and 3.8 along c). The plasmon is given for light polarised along c, where the crystal conducts best. That polarisation's ε₁ first rises through zero at 0.92 eV, but with an ε₂ of 23 that is too damped to count as a plasmon. The lowest zero that is sharp, or has little loss, is the plasmon at 16.87 eV.", "Up to 8 eV, the mean ε₂ of the transitions between bands has a local peak of 26 at 2.5 eV. For light polarised along c, the ε₂ of the transitions between bands is already over 1 at 0.3 eV, the lowest energy that is looked at, so no onset is given. A clear window, in which it stays under 1 just above the plasmon, is looked for only where the plasmon lies under 5 eV.", "At 633 nm, depending on the polarisation, it reflects 48% across c and 45% along c, a contrast of 3 points.", "The absorption of a small sphere of it in water has no strong, clear peak between 0.5 and 5 eV, but rises to 38 μm² per μm³ by 5 eV. The sphere's plasmon needs ε₁ near −3.5 and a small ε₂.", "From 0.43 eV to 0.92 eV, ε₁ is negative for one polarisation and positive for another, and that is the widest of several such stretches. But to count as hyperbolic it has to be larger in size than ε₂ in both, and no such range is 0.05 eV wide. Within that stretch it comes nearest at 0.61 eV, where ε is 8.9 + 55i across c and −14 + 39i along c.", "The remaining notes are on the crystal's structure and ground state.", "The crystal lies 56 meV per atom above another structure of this formula, one built by analogy with a form of HfCuGe, in space group I4/mmm."]}, "run_times": {"this_property": ["r²SCAN single point with independent-particle optics (6 atoms, 576 k-points, 82 bands, k·p interpolation between the k-points): 52 s on 4 vCPUs (Intel Xeon)."]}}